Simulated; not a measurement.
{"property": "segregation of a dopant, solute or vacancy to a planar fault", "host": "Cu", "host_structure": "fcc", "fault": "intrinsic stacking fault on (1 1 1)", "guest": "Zr on a site of Cu", "series": ["Guests on sites of Cu at the intrinsic stacking fault on (1 1 1) in fcc Cu"], "definition": "A segregation energy is that of the cell with the guest at a site, less that with it at the reference, 11.4 Å from the fault's middle. A negative one means that the fault binds the guest.", "method": "r²SCAN, with plane waves and PAW, in a fixed periodic cell of 132 sites, in which the faults lie 23 Å apart and the guest 8.8 Å from its images. The learned potential PET-MAD, which knows no charge, relaxed 15 starts, with the guest or its neighbours pushed off each site. r²SCAN relaxed every atom, from each ideal site, keeping each start's symmetry. The plane waves faded out smoothly about a cutoff of 450 eV, with Gaussian smearing of 0.2 eV, and energies are taken to zero width. It was relaxed on 4×4×1 k-points, and its energy is on 7×7×2. The DFT code's search for lower electronic states ran on each final structure, on the coarser mesh, and included magnetic ones. PBEsol and RPBE repeated the main sites as single points on r²SCAN's structures, at 360 and 360 eV. The structures were scaled by 0.997 for PBEsol and 1.027 for RPBE, which brings the pure host to that functional's own volume. There is no spin–orbit coupling, and no vibration or temperature. Neighbours are listed out to 3.08 Å, or to 1.22 times the nearest one's distance if that is more.", "known_errors": "No segregation energy has been checked directly. The changes that they imply in an intrinsic fault's energy missed their check against four measured alloys of Cu and Ag, with 5 to 10% of solute: all fell, as measured, but the median error was 75% (8 mJ/m²), and the three of Cu fell too far. Wider or longer cells, or denser k-meshes, moved the energies of ten substitutional solutes in nonmagnetic elemental metals by 0.005 eV (5%) on average, and at most by 0.02. Larger cells weren't tried in compounds. A search with three times the starts and no symmetry changed one of 13 cases drawn at random, none of them an interstitial, by over 0.01 eV. That was Ni in TiN, by 0.06, which can leave its site in several directions. A metal's expansion is an estimate, corrected by the finer mesh's stress and a guessed stiffness, and can differ by 0.05 Å from its relaxed structure's.", "segregation_energy_on_the_site_nearest_the_fault's_middle_eV": {"r2SCAN": -0.034, "PBEsol": -0.034, "RPBE": -0.025}, "agreement": "The methods agree on the sign. They span 0.009, or 29% of their mean size.", "sites": [{"height_ang": -1.04, "segregation_energy_eV": {"r2SCAN": -0.034, "PBEsol": -0.034, "RPBE": -0.025}, "r2SCAN": {"without_the_guest": {"stacking": "hexagonal", "neighbours_ang": "9 Cu at 2.529, 3 Cu at 2.535", "bader_charge_e": 0.0}, "neighbours_ang": "6 Cu at 2.620, 3 Cu at 2.645, 3 Cu at 2.654", "move_off_the_site_ang": 0.01, "bader_charge_e": 1.52, "segregation_on_the_coarser_mesh_eV": -0.024}}, {"height_ang": -3.1, "segregation_energy_eV": {"r2SCAN": -0.034, "PBEsol": -0.033, "RPBE": -0.022}, "r2SCAN": {"without_the_guest": {"stacking": "cubic", "neighbours_ang": "12 Cu at 2.528", "bader_charge_e": 0.0}, "neighbours_ang": "6 Cu at 2.618, 3 Cu at 2.637, 3 Cu at 2.648", "move_off_the_site_ang": 0.01, "bader_charge_e": 1.51, "segregation_on_the_coarser_mesh_eV": -0.028}}, {"height_ang": -5.17, "segregation_energy_eV": {"r2SCAN": -0.008}, "r2SCAN": {"without_the_guest": {"stacking": "cubic", "neighbours_ang": "12 Cu at 2.528", "bader_charge_e": 0.0}, "neighbours_ang": "6 Cu at 2.618, 6 Cu at 2.642", "move_off_the_site_ang": 0.0, "bader_charge_e": 1.51, "segregation_on_the_coarser_mesh_eV": 0.013}}, {"height_ang": -9.3, "segregation_energy_eV": {"r2SCAN": -0.004}, "r2SCAN": {"without_the_guest": {"stacking": "cubic", "neighbours_ang": "12 Cu at 2.528", "bader_charge_e": 0.0}, "neighbours_ang": "6 Cu at 2.618, 6 Cu at 2.643", "move_off_the_site_ang": 0.0, "bader_charge_e": 1.51, "segregation_on_the_coarser_mesh_eV": -0.004}}, {"height_ang": 11.36, "role": "the reference", "stands_at_eV": 0.0, "r2SCAN": {"without_the_guest": {"stacking": "cubic", "neighbours_ang": "12 Cu at 2.528", "bader_charge_e": 0.0}, "neighbours_ang": "6 Cu at 2.618, 6 Cu at 2.643", "move_off_the_site_ang": 0.0, "bader_charge_e": 1.51}}], "change_in_the_fault's_energy_for_each_percent_of_those_sites_mJ_per_m2": {"about": "It's an estimate for dilute guests spread at random, with no segregation. One part sums the energies on the 6 atomic planes of Cu nearest the fault, and is uncertain by about 0.9, from the reference alone. The other is from the fault's own stress, as each per cent changes the lattice by +0.349%, taken as alike along all axes.", "r2SCAN": -3.3, "its_parts": {"from_the_sites": -4.4, "from_the_lattice": 1.2}}, "relaxation_volume_at_the_reference_from_the_cell's_pressure_r2SCAN_ang3": 12.0, "clean_fault_r2SCAN": {"energy_mJ_per_m2": 50.4, "expansion_along_the_normal_ang": 0.01, "volume_for_each_site_ang3": 11.43}, "perfect_crystal_r2SCAN": {"space_group": "Fm-3m (225)", "unstrained_cell_to_which_the_indices_refer": {"a_ang": 3.576, "b_ang": 3.576, "c_ang": 3.576, "alpha": 90.0, "beta": 90.0, "gamma": 90.0}, "bulk_modulus_at_fixed_shape_and_sites_GPa": 162}, "structures_r2SCAN": {"about": "The atoms are those nearest the guest, in Å from it, with z along the fault's normal.", "cell_ang": [[7.585, -4.379, 0.0], [0.0, 8.759, 0.0], [0.0, 0.0, 22.719]], "at_a_height_of_-1.04_ang": ["Zr 0.000 0.000 0.000", "Cu 1.336 2.254 -0.010", "Cu 2.620 0.030 -0.010", "Cu -1.284 -2.284 -0.010", "Cu 1.284 -2.284 -0.010", "Cu -2.620 0.030 -0.010", "Cu -1.336 2.254 -0.010", "Cu 1.319 0.762 2.162", "Cu 0.000 -1.523 2.162", "Cu -1.319 0.762 2.162", "Cu 1.313 0.758 -2.178", "Cu 0.000 -1.516 -2.178", "Cu -1.312 0.758 -2.178", "Cu -2.497 -1.442 2.066", "Cu 2.497 -1.442 2.066", "Cu 0.000 2.883 2.066", "Cu -2.496 -1.441 -2.071", "Cu 2.496 -1.441 -2.071", "Cu 0.000 2.882 -2.071", "Cu 0.000 0.000 4.165", "Cu -3.770 -2.177 -0.008", "Cu 0.000 4.353 -0.008", "Cu 3.770 -2.177 -0.008", "Cu 1.262 -3.678 2.087", "Cu -2.554 2.931 2.087", "Cu 1.257 -3.680 -2.099", "Cu -2.558 2.929 -2.099", "Cu -1.266 -0.731 -4.187", "Cu 0.000 1.462 -4.187", "Cu 1.266 -0.731 -4.187"], "at_the_reference": ["Zr 0.000 0.000 0.000", "Cu 1.309 2.267 0.000", "Cu 2.618 0.000 0.000", "Cu -1.309 -2.267 0.000", "Cu 1.309 -2.267 0.000", "Cu -2.618 0.000 0.000", "Cu -1.309 2.267 0.000", "Cu 1.315 0.759 -2.163", "Cu -1.315 -0.759 2.163", "Cu 1.315 -0.759 2.163", "Cu 0.000 -1.518 -2.163", "Cu 0.000 1.518 2.163", "Cu -1.315 0.759 -2.163", "Cu 2.506 1.447 2.069", "Cu -2.506 -1.447 -2.069", "Cu 0.000 -2.893 2.069", "Cu 2.506 -1.447 -2.069", "Cu -2.506 1.447 2.069", "Cu 0.000 2.893 -2.069", "Cu 3.793 2.190 0.000", "Cu 0.000 4.379 0.000", "Cu 3.793 -2.190 0.000", "Cu 2.552 -2.929 2.086", "Cu 1.261 -3.675 -2.086", "Cu -1.261 3.675 2.086", "Cu -2.552 2.929 -2.086", "Cu 1.265 0.731 4.172", "Cu -1.265 -0.731 -4.172", "Cu 0.000 -1.461 4.172", "Cu 1.265 -0.731 -4.172"]}, "run_times": ["r²SCAN relaxation of the perfect crystal, in the DFT code (1 atoms): 12 s on 8 vCPUs (AMD EPYC).", "r²SCAN relaxation of a fault, with single points of it and of the perfect crystal, in the DFT code (11 atoms): 221 s on 16 vCPUs (AMD EPYC).", "a search of a guest's sites and forms on the learned potential PET-MAD (132 atoms): 45 s on 16 vCPUs (AMD EPYC).", "r²SCAN runs of the wide cell without a guest, in the DFT code, 2 runs (132 atoms): 40 to 160 s each on 16 vCPUs (AMD EPYC).", "r²SCAN relaxation and single point of a guest at one site, in the DFT code, 5 runs (132 atoms): 578 to 1,277 s each on 16 vCPUs (AMD EPYC).", "PBEsol search for the perfect crystal's volume, in the DFT code (1 atoms): 4 s on 8 vCPUs (AMD EPYC).", "PBEsol single points on r²SCAN's structures, in the DFT code, 3 runs (132 atoms): 233 to 498 s each on 16 vCPUs (AMD EPYC).", "RPBE search for the perfect crystal's volume, in the DFT code (1 atoms): 6 s on 8 vCPUs (AMD EPYC).", "RPBE single points on r²SCAN's structures, in the DFT code, 3 runs (132 atoms): 207 to 476 s each on 16 vCPUs (AMD EPYC)."]}